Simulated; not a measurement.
{"formula": "Fe3Co7", "space_group": "C2/m", "property": "relaxed structure and formation energy", "method": {"name": "r²SCAN", "program": "dft", "known_error": "On magnetic metals in our tests, it missed measured formation enthalpies by 0.08 eV per atom and volumes by 2% on average. Its competing phases and elements may have used one too. Put on one zero, their energies agreed within 0.13 meV per atom in nine of ten, but about one magnetic run in fifty ended in another state."}, "notes": ["A learned potential took the relaxation's first steps, and DFT finished it. No distortion of lower symmetry was looked for, except any that an order of spins or orbitals brings, so the crystal may be unstable against one.", "The hull is built from a list of measured and predicted phases of these elements, in the same method. Most of those were relaxed by a learned potential and then loosely by DFT, which in a few left the potential's cell as it was.", "In our tests the cohesive energies of 22 transition metals missed by 0.4 eV per atom on average, and a compound carries its elements' errors in proportion.", "The states at the Fermi level are averaged over about 0.1 eV.", "A label such as Fe1 counts that element's sites, in the structure's order.", "The formation energy is relative to ferromagnetic bcc Fe and ferromagnetic fcc Co (lower in r²SCAN than its usual form).", "Our list of phases has no other structure of this formula, so none was compared.", "r²SCAN puts the magnetic metals Cr, Fe and Co too low in energy beside many of their compounds, so one that has been made can seem unstable, most of all where that element is among its competing phases. In our tests, the formation energies of CoSb, Co₂P, Zr₂Co, HfCo₂, FeGe, FeSi and Cr₃Si lay about 0.1 to 0.2 eV per atom above measured ones, but those of Pt's alloys with Cr or Fe (CrPt₃, FePt, FePt₃ and Fe₃Pt) lay about as far below.", "r²SCAN can give a metal moments that are too large, or that the real one lacks, and can choose the wrong order."], "caution": "Some of these results are doubtful; see the notes after them.", "values": {"formation_energy_eV_per_atom": -0.116, "energy_above_hull_meV_per_atom": 17, "cohesive_energy_eV_per_atom": 4.82, "band_gap_eV": 0.0, "states_at_fermi_level_per_eV_per_atom": 0.71, "unenhanced_sommerfeld_coefficient_mJ_per_K2_per_mol_of_atoms": 1.66, "density_g_per_cm3": 8.57, "volume_Å3_per_atom": 11.23, "magnetic_order": "ferromagnetic", "kind_of_order_is_decided_in_this_method": true, "net_moment_μB_per_formula_unit": 21.99, "dimensions_of_bonding": 3, "is_polar": false, "nearest_neighbours_Å": {"Co–Co": 2.43, "Fe–Co": 2.43}, "neighbours": {"Fe1": "12 Co (6 at 2.44, 2 at 2.45 and 4 at 2.82 Å) and 2 Fe at 2.84 Å", "Fe2": "11 Co (8 at 2.43 to 2.45 and 3 at 2.82 to 2.83 Å) and 3 Fe (2 at 2.82 and 1 at 2.84 Å)", "Co1": "10 Co (4 at 2.43, 4 at 2.82 and 2 at 2.83 Å) and 4 Fe at 2.45 Å", "Co2": "5 Fe (2 at 2.43, 2 at 2.44 and 1 at 2.45 Å) and 9 Co (3 at 2.45 to 2.46 and 6 at 2.82 to 2.83 Å)", "Co3": "5 Fe (1 at 2.43, 2 at 2.44 and 2 at 2.45 Å) and 9 Co (3 at 2.43 to 2.46 and 6 at 2.82 Å)", "Co4": "9 Co (8 at 2.43 to 2.46 and 1 at 2.78 Å) and 5 Fe (4 at 2.82 and 1 at 2.83 Å)"}, "lowest_mixture_of_other_formulas": [{"formula": "Fe3Co4", "space_group": "I4/mmm", "share_of_atoms": 0.7, "formation_energy_eV_per_atom": -0.189, "structure_is_from": "Alexandria"}, {"formula": "Co", "share_of_atoms": 0.3}], "energy_above_that_mixture_meV_per_atom": 17}, "structure": {"cell": {"a": 11.973, "b": 3.988, "c": 4.891, "beta": 105.83}, "sites": [["Fe", "2a", 0, 0, 0], ["Fe", "4i", 0.2012, 0, 0.7983], ["Co", "2c", 0, 0, 0.5], ["Co", "4i", 0.2001, 0, 0.299], ["Co", "4i", 0.3999, 0, 0.0991], ["Co", "4i", 0.4014, 0, 0.5978]], "relaxed_in": "r²SCAN", "before_relaxation": {"source": "a calculated one from the Alexandria database", "space_group": "C2/m", "cell": {"a": 12.832, "b": 3.54, "c": 5.031, "beta": 101.72}, "sites": [["Fe", "2a", 0, 0, 0], ["Fe", "4i", 0.1969, 0, 0.6016], ["Co", "2c", 0, 0, 0.5], ["Co", "4i", 0.2004, 0, 0.1004], ["Co", "4i", 0.3993, 0, 0.1975], ["Co", "4i", 0.401, 0, 0.6995]]}}, "notes_on_the_results": {"notes": ["The crystal's relaxation moved far from the starting structure."]}, "run_times": {"relaxation_and_ground_state": ["The learned potential PET-OMat, first guess at the structure, which DFT may not use (10 atoms): 9 s on 4 vCPUs (AMD EPYC).", "r²SCAN single point, 42 runs: from 8 s (10 atoms, 420 k-points, light settings) to 2.7 min (20 atoms, 384 k-points, spin-polarised) on 4 vCPUs, summing to 43 min.", "r²SCAN single point (20 atoms, 210 k-points, spin-polarised, light settings): 12 s on 16 vCPUs (AMD EPYC).", "r²SCAN relaxation, 2 runs (10 atoms, spin-polarised): 29 s (972 k-points, 5 steps) and 47 s (360 k-points, 16 steps) on 16 vCPUs (AMD EPYC).", "r²SCAN relaxation, 2 runs (10 atoms, 384 k-points, spin-polarised): 73 s (5 steps) and 3.4 min (8 steps) on 4 vCPUs (Intel Xeon).", "r²SCAN relaxation, 2 runs (spin-polarised): 5 s (20 atoms, 192 k-points, 7 steps) and 7 s (40 atoms, 96 k-points, 8 steps) on one H100 GPU.", "r²SCAN single point, with its SCF unconverged, 9 runs (spin-polarised, light settings): from 2.7 min (10 atoms, 420 k-points) to 10 min (10 atoms, 392 k-points) on 4 vCPUs, summing to 45 min.", "r²SCAN single point, with its SCF unconverged (20 atoms, 240 k-points, spin-polarised, light settings): 4.0 min on 16 vCPUs (AMD EPYC).", "r²SCAN single point, 2 runs (10 atoms, 420 k-points, spin-polarised, light settings): 62 to 98 s each on one H100 GPU.", "r²SCAN single point, 5 runs (spin-polarised, light settings): from 82 s to 7.7 min (both of those: 10 atoms, 420 k-points) on 4 vCPUs, summing to 16 min.", "r²SCAN single point, 7 runs (10 atoms, spin-polarised, light settings): from 86 s to 3.6 min (both of those: 420 k-points) on 16 vCPUs, summing to 17 min.", "r²SCAN single point, 2 runs (20 atoms, spin-polarised, light settings): 5.2 min (210 k-points) and 6.2 min (240 k-points) on 32 vCPUs (Intel Xeon).", "r²SCAN single point with band energies (10 atoms, 972 k-points, bands at 258 k-points, spin-polarised): 4 s on one H100 GPU.", "r²SCAN single point with band energies (10 atoms, 972 k-points, bands at 258 k-points, spin-polarised): 55 s on 16 vCPUs (Intel Xeon).", "Together these used 19 vCPU-hours and 2.9 min of an H100."]}}